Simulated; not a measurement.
{"formula": "CuMnV4O12", "space_group": "C2", "property": "electric field gradients and quadrupole couplings", "method": {"name": "r²SCAN+U (U = 1.7 eV on Mn and 1 eV on V)", "program": "dft", "known_error": "In our tests on 74 crystals, none a known magnet or with a U, 83 quadrupole couplings lay typically 10% from the measured ones, but small ones can be far off, and in four salts with nearly degenerate d orbitals Fe's Mössbauer splittings were mostly 1.6 to 3 times too large."}, "notes": ["The gradients are for atoms at rest. Vzz is the tensor's principal value of largest size. A coupling is the size of eQVzz/h, for the isotope's tabulated quadrupole moment Q (Stone, IAEA, INDC(NDS)-0833, 2021). A site's number counts its element's sites in the structure's order.", "The gradients are those of the magnetic state, whose order, uneven filling of the orbitals or slight distortion can give a site a gradient or an asymmetry that the structure's symmetry forbids. Where it makes a site's atoms differ, the largest is given. An NQR line leaves out the hyperfine field of that order, which would split it.", "The remaining notes are on the crystal's structure and ground state.", "r²SCAN binds monovalent Cu in oxides too weakly against divalent Cu and the metal, by about 0.1 eV for each Cu atom in our test against measurement. So it makes Cu₂O unstable against CuO and Cu, though the real one is stable.", "r²SCAN+U can choose the wrong magnetic order, or give one to a crystal that really has none."], "caution": "Some of these results are doubtful; see the notes after them.", "structure": {"cell": {"a": 9.857, "b": 8.876, "c": 5.859, "beta": 109.14}, "sites": [["Cu", "2a", 0, 0.0024, 0], ["Mn", "2b", 0, 0.1705, 0.5], ["V", "4c", 0.1993, 0.4996, 0.4862], ["V", "4c", 0.2018, 0.6797, 0.9875], ["O", "4c", 0.1159, 0.1645, 0.9075], ["O", "4c", 0.1223, 0.0047, 0.4105], ["O", "4c", 0.1385, 0.581, 0.1923], ["O", "4c", 0.1376, 0.5987, 0.698], ["O", "4c", 0.1474, 0.3224, 0.4704], ["O", "4c", 0.1449, 0.8562, 0.9776]], "relaxed_in": "r²SCAN+U (U = 1.7 eV on Mn and 1 eV on V)", "starting_structure": "a calculated one from the Alexandria database"}, "values": {"sites": {"Cu": {"Vzz_1e21_V_per_m2": -19.0, "asymmetry": 0.06, "Vzz_axis": "at 85° to its shortest bond (to O)", "isotope": "63Cu", "quadrupole_coupling_size_MHz": 101, "highest_NQR_line_MHz": 50.6}, "Mn": {"Vzz_1e21_V_per_m2": 5.51, "asymmetry": 0.25, "isotope": "55Mn", "quadrupole_coupling_size_MHz": 44.0, "highest_NQR_line_MHz": 13.0}, "V1": {"Vzz_1e21_V_per_m2": -2.83, "asymmetry": 0.44, "isotope": "51V", "quadrupole_coupling_size_MHz": 3.56, "highest_NQR_line_MHz": 0.747}, "V2": {"Vzz_1e21_V_per_m2": -4.02, "asymmetry": 0.65, "isotope": "51V", "quadrupole_coupling_size_MHz": 5.06, "highest_NQR_line_MHz": 1.04}, "O1": {"Vzz_1e21_V_per_m2": -4.92, "asymmetry": 0.64, "isotope": "17O", "quadrupole_coupling_size_MHz": 3.05, "highest_NQR_line_MHz": 0.854}, "O2": {"Vzz_1e21_V_per_m2": -4.08, "asymmetry": 0.07, "isotope": "17O", "quadrupole_coupling_size_MHz": 2.53, "highest_NQR_line_MHz": 0.758}, "O3": {"Vzz_1e21_V_per_m2": 3.93, "asymmetry": 0.12, "isotope": "17O", "quadrupole_coupling_size_MHz": 2.43, "highest_NQR_line_MHz": 0.728}, "O4": {"Vzz_1e21_V_per_m2": 3.89, "asymmetry": 0.24, "isotope": "17O", "quadrupole_coupling_size_MHz": 2.41, "highest_NQR_line_MHz": 0.714}, "O5": {"Vzz_1e21_V_per_m2": 3.0, "asymmetry": 0.97, "isotope": "17O", "quadrupole_coupling_size_MHz": 1.86, "highest_NQR_line_MHz": 0.493}, "O6": {"Vzz_1e21_V_per_m2": 4.81, "asymmetry": 0.35, "isotope": "17O", "quadrupole_coupling_size_MHz": 2.98, "highest_NQR_line_MHz": 0.872}}}, "ground_state": {"method": "r²SCAN+U", "program": "dft", "energy_above_hull_meV_per_atom": 14, "magnetic_order": "ferrimagnetic"}, "notes_on_the_results": {"notes": ["By Löwdin's projections, Cu's d orbitals hold 9.22 electrons, and dxy + dx²−y² − (dxz + dyz)/2 − dz² is −0.62, with z along the axis of Vzz. These counts move charge from anions to cations, so they compare only between sites with like neighbours, and to about 0.03 electron. A positive imbalance makes Vzz more positive, but uneven p orbitals, which aren't counted, often outweigh it.", "Where the asymmetry is near 1, Vzz's sign and axis say little.", "The remaining notes are on the crystal's structure and ground state.", "The electrons with a U may settle in several states, and this is the lowest that a search found in this cell.", "The crystal has moments on Cu, which has no U, and in our tests on such compounds so narrow a gap in r²SCAN+U was typically a seventh of HSE06's."]}, "run_times": {"this_property": ["r²SCAN+U single point with electric field gradients (18 atoms, 168 k-points, spin-polarised): 57 s on 16 vCPUs (AMD EPYC).", "r²SCAN+U single point (18 atoms, 168 k-points, spin-polarised): 55 s on 16 vCPUs (AMD EPYC).", "Together these used 30 vCPU-minutes."]}}